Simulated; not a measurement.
{"formula": "CaInP", "space_group": "P4/nmm", "property": "relaxed structure and formation energy", "method": {"name": "r²SCAN+rVV10", "program": "dft", "known_error": "On compounds with a large volume per atom in our tests, it missed measured formation enthalpies by 0.06 eV per atom and volumes by 1.7% on average. Its competing phases and elements may have used any of our builds. Put on one zero, their energies agreed within 0.13 meV per atom in nine of ten, but about one magnetic run in fifty ended in another state."}, "notes": ["A learned potential took the relaxation's first steps, and DFT finished it. No distortion of lower symmetry was looked for, except any that an order of spins or orbitals brings, so the crystal may be unstable against one.", "The hull is built from a list of measured and predicted phases of these elements, in the same method. Most of those were relaxed by a learned potential and then loosely by DFT, which in a few left the potential's cell as it was.", "The states at the Fermi level are averaged over about 0.1 eV.", "The formation energy is relative to fcc Ca, fcc In and black P (measured enthalpies usually start from red P or else from white P, which lies higher).", "Our list of phases has no other structure of this formula, so none was compared."], "structure": {"origin_choice": 2, "cell": {"a": 4.102, "c": 9.056}, "sites": [["Ca", "2c", 0.25, 0.25, 0.1538], ["In", "2c", 0.25, 0.25, 0.564], ["P", "2c", 0.25, 0.25, 0.8345]], "relaxed_in": "r²SCAN+rVV10", "before_relaxation": {"source": "a calculated one, made by putting other elements into a structure from the Materials Project or the Crystallography Open Database and relaxing it with the learned potential PET-OMat", "space_group": "P4/nmm", "origin_choice": 2, "cell": {"a": 4.134, "c": 9.233}, "sites": [["Ca", "2c", 0.25, 0.25, 0.1521], ["In", "2c", 0.25, 0.25, 0.5684], ["P", "2c", 0.25, 0.25, 0.8376]]}}, "values": {"formation_energy_eV_per_atom": -0.876, "energy_above_hull_meV_per_atom": 46, "cohesive_energy_eV_per_atom": 3.68, "band_gap_eV": 0.0, "states_at_fermi_level_per_eV_per_atom": 0.25, "unenhanced_sommerfeld_coefficient_mJ_per_K2_per_mol_of_atoms": 0.58, "density_g_per_cm3": 4.05, "volume_Å3_per_atom": 25.39, "magnetic_order": "none", "dimensions_of_bonding": 3, "is_polar": false, "nearest_neighbours_Å": {"In–P": 2.45, "Ca–P": 2.89}, "neighbours": {"Ca": "5 P (1 at 2.89 and 4 at 2.90 Å) [CaP₅ square pyramid]", "In": "1 P at 2.45 Å and 4 In at 3.12 Å", "P": "1 In at 2.45 Å and 5 Ca (1 at 2.89 and 4 at 2.90 Å) [PInCa₅ octahedron]"}, "shortest_distances_of_other_pairs_Å": {"Ca–In": 3.71}, "lowest_mixture_of_other_formulas": [{"formula": "Ca3InP3", "space_group": "Pnma", "share_of_atoms": 0.467, "formation_energy_eV_per_atom": -1.169, "structure_is_from": "the Materials Project"}, {"formula": "CaIn2P2", "space_group": "P6_3/mmc", "share_of_atoms": 0.333, "formation_energy_eV_per_atom": -0.772, "structure_is_from": "the Materials Project"}, {"formula": "CaIn2", "space_group": "P6_3/mmc", "share_of_atoms": 0.2, "formation_energy_eV_per_atom": -0.596, "structure_is_from": "the Materials Project"}], "energy_above_that_mixture_meV_per_atom": 46}, "notes_on_the_results": {"notes": ["Through its 5 P, Ca shares edges with 8 Ca, and corners with 4 Ca (Ca–P–Ca 176°). That count leaves out In.", "No moments survive from a start with parallel spins."]}, "run_times": {"relaxation_and_ground_state": ["The learned potential PET-MAD, first guess at the structure, which DFT may not use (6 atoms): 11 s on 4 vCPUs (Intel Xeon).", "r²SCAN+rVV10 single point, 4 runs (6 atoms): from 3 s (216 k-points, light settings) to 14 s (576 k-points) on 4 vCPUs, summing to 35 s.", "r²SCAN+rVV10 relaxation (6 atoms, 256 k-points, 6 steps): 10 s on 4 vCPUs (Intel Xeon 6975P-C).", "r²SCAN+rVV10 single point with band energies (6 atoms, 294 k-points, bands at 148 k-points): 17 s on 4 vCPUs (AMD EPYC).", "Together these used 4.9 vCPU-minutes."]}}